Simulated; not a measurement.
{"material": "ZrO2 with Ga on 6.25% of the cation sites and compensating vacancies on 1.56% of the O sites, as a (111) film at +1% biaxial strain", "wanted": "its permittivity, stiffness and piezoelectric constants", "series": ["Fluorite oxides with 2 Ga on cation sites and 1 anion vacancy, in a cell of 32 formula units, as a (111) film at +1% strain: the host changes", "ZrO2 with 2 X on cation sites and 1 anion vacancy, in a cell of 32 formula units, as a (111) film at +1% strain: the element X changes", "ZrO2 with 2 Ga on cation sites and 1 anion vacancy, in a cell of 32 formula units, as a (111) film: the strain changes"], "method": "Plane-wave PAW DFT in our DFT code, at 0 K, in a neutral periodic cell of 32 formula units, Zr30Ga2O63, with a smooth cutoff centred at 570 eV (510 in HSE06). Structures were searched with the learned potential PET-MAD, and relaxed on the forces of r²SCAN+rVV10. The cations are in one fixed quasi-random arrangement. Vacancies and guest anions are on the lowest sites that a search of each stress-free phase found. The search for the tetragonal phase leans against forms in which Hf and Zr lose their eighth bond, so such a form can lie lower. The film is a bulk cell with no surfaces, whose plane is held at this strain from the same composition's stress-free polar phase (positive is tensile). It can stretch and shear out of that plane. The other phases are clamped to that plane, each in the lowest of the orientations that fit it best. One that wasn't found may last in an orientation that fits less well. Values in r²SCAN, PBEsol and LDA are each relaxed again in that functional, on its own lattice. Gaps are between the last filled and the first empty level on four k-points that include Γ, after a search for lower electronic states, and HSE06's are on the r²SCAN+rVV10 structures. Optical permittivities and Born charges are by perturbation theory, on k-points that our DFT code refines. The ions' harmonic response, the stiffness and the Berry phases are by finite differences on the k-point (¼, ¼, ¼).", "definitions": "Permittivities are relative and at fixed strain, stiffnesses are at fixed field, and piezoelectric constants are the proper ones. All are those of one domain, with no part from moving walls, hopping defects or a change of phase. Axes 1, 2 and 3 are x, y and z, which lie along or near each cell's a, b and c. In the polar phase a is the long axis, and c points along the polarisation as counted from the fluorite structure. The tetragonal phase has a cell like the fluorite's, and its fourfold axis is that of its largest shift, which is usually a. d33f is along the normal of the film, with the plane across it clamped. A mean is a third of the trace. Stiffnesses are the slopes of the stress in the strained state, and C13 is that of σ3. The effective polar frequency is that at which one vibration with all the Born charges' strength would give the ions' part of the permittivity. The shifts are means along axis 3, for a field or a strain along it, and linearity is tested only there. Coordinations are Hoppe's effective ones.", "known_errors": ["Mean errors of r²SCAN+rVV10 against measurements at room temperature, with marks that were set beforehand: monoclinic and polar fluorites' static permittivity, 17% on 4 values (mark 25%); bulk yttria-stabilised zirconia's static permittivity, 21% on 4 values (mark 20%) and 44% on 1 change with doping, which misses; doped tetragonal and cubic films' static permittivity, 41% on 6 values (mark 25%), which misses; yttria-stabilised zirconia's optical permittivity, 9% on 1 value (mark 10%).", "For HfO2 and its alloys alone, the sizes were off by these amounts: static permittivity −31 to +145% (8 values).", "For ZrO2 and its alloys alone, the sizes were off by these amounts: static permittivity −11 to +27% (6 values); optical permittivity +9% (1 value).", "Laboratories differ by up to about half on these permittivities. Stiffnesses, piezoelectric constants, strained films and uncompensated vacancies weren't checked against measurements.", "Against denser k-meshes, in one or two doped cells, the semilocal permittivities, stiffnesses and e33 moved by 0.2% at most, and the shears' e by under 2%, but the one k-point splits tetragonal HfO2's two equal principal values by up to 6%.", "In 16 polar cells VASP, along our DFT code's patterns of shifts, differed on average by 2.9% in the ions' part of ε33, 3.7% in e33 and 0.6% in C33.", "In 3 doped hafnias, the standard deviation between two or three quasi-random arrangements was 0 to 2% in the monoclinic phase's mean static permittivity, 1 to 5% in the polar one's, 18 to 39% in the tetragonal one's and 7 to 43% in e33.", "In 5 doped zirconias, the standard deviation between two or three quasi-random arrangements was 0 to 1% in the monoclinic phase's mean static permittivity, 1 to 10% in the polar one's, 2 to 7% in the tetragonal one's and 3 to 32% in e33."], "phases": {"polar orthorhombic (Pca2₁)": {"mean_static_permittivity": {"r²SCAN+rVV10": 28.2, "r²SCAN": 28.9, "PBEsol": 29.1, "LDA": 28.4}, "static_permittivity_normal_to_the_film": {"r²SCAN+rVV10": 29.7, "r²SCAN": 30.4, "PBEsol": 30.3, "LDA": 30.1}, "static_permittivity_11_22_33": {"r²SCAN+rVV10": [21.4, 28.7, 34.5], "r²SCAN": [21.7, 30.2, 34.8], "PBEsol": [22.8, 30.2, 34.3], "LDA": [21.6, 28.3, 35.2]}, "mean_optical_permittivity": {"r²SCAN+rVV10": 4.98, "r²SCAN": 4.95, "PBEsol": 5.43, "LDA": 5.42}, "e33_C_per_m2": {"r²SCAN+rVV10": -1.21, "r²SCAN": -1.11, "PBEsol": -1.18, "LDA": -1.24}, "e31_C_per_m2": {"r²SCAN+rVV10": -1.6, "r²SCAN": -2.03, "PBEsol": -1.54, "LDA": -0.54}, "e32_C_per_m2": {"r²SCAN+rVV10": -1.93, "r²SCAN": -1.93, "PBEsol": -1.82, "LDA": -1.69}, "e15_C_per_m2": {"r²SCAN+rVV10": -0.23, "r²SCAN": -0.32, "PBEsol": -0.26, "LDA": -0.1}, "e24_C_per_m2": {"r²SCAN+rVV10": 0.99, "r²SCAN": 0.98, "PBEsol": 0.99, "LDA": 1.09}, "d33f_pm_per_V": {"r²SCAN+rVV10": -1.03, "r²SCAN": -1.38, "PBEsol": -0.97, "LDA": 0.27}, "C11_C22_C33_GPa": {"r²SCAN+rVV10": [298, 368, 380], "r²SCAN": [274, 362, 378], "PBEsol": [296, 354, 365], "LDA": [326, 378, 384]}, "C23_C13_C12_GPa": {"r²SCAN+rVV10": [125, 91, 114], "r²SCAN": [123, 82, 101], "PBEsol": [123, 93, 115], "LDA": [132, 109, 136]}, "C44_C55_C66_GPa": {"r²SCAN+rVV10": [70, 56, 94], "r²SCAN": [69, 49, 88], "PBEsol": [66, 55, 92], "LDA": [68, 60, 100]}, "gap_eV": {"r²SCAN+rVV10": 3.98, "r²SCAN": 4.01, "PBEsol": 3.54, "LDA": 3.55, "HSE06": 5.1}, "lattice_constants_A": {"r²SCAN+rVV10": [5.289, 5.064, 5.086], "r²SCAN": [5.308, 5.074, 5.099], "PBEsol": [5.274, 5.053, 5.075], "LDA": [5.223, 5.02, 5.035]}, "what_explains_them_in_r²SCAN+rVV10": {"angles_deg": [90.9, 90.7, 90.7], "volume_per_cation_site_A3": 34.04, "density_g_per_cm3": 5.921, "by_element": {"Ga": {"coordination": 4.9, "bond_A": 1.965, "bader_charge_e": 2.0, "mean_born_charge_e": 3.5, "shift_against_O_pm_per_MV_per_cm": 1.03, "shift_against_O_pm_per_percent_of_strain": -1.25}, "Zr": {"coordination": 6.5, "bond_A": 2.142, "bader_charge_e": 2.69, "mean_born_charge_e": 5.34, "shift_against_O_pm_per_MV_per_cm": 1.31, "shift_against_O_pm_per_percent_of_strain": -0.92}, "O": {"coordination": 3.3, "bond_A": 2.131, "bader_charge_e": -1.34, "mean_born_charge_e": -2.65}}, "mean_stress_in_the_plane_GPa": 2.5, "anions'_mean_polar_shift_A": 0.233, "vacancies'_and_guest_anions'_sites": [{"what": "anion vacancy", "bonded_sites": ["Ga", "Zr", "Zr"], "nearest_dopant_A": 2.2}], "effective_polar_frequency_per_cm": 278, "ions'_part_of_the_permittivity_33": {"linear": 29.5, "between fields of ±1 MV/cm": 29.8}, "with_the_ions_clamped": {"e33_C_per_m2": 0.58, "C33_GPa": 423}, "ions'_part_of_e33_C_per_m2": {"linear": -1.78, "between strains of ±0.5%": -1.79}}}, "tetragonal (P4₂/nmc)": {"orientation": "It has its fourfold axis at about 55° to the film's normal.", "mean_static_permittivity": {"r²SCAN+rVV10": 50.2, "r²SCAN": 52.9, "PBEsol": 52.3, "LDA": 43.3}, "static_permittivity_normal_to_the_film": {"r²SCAN+rVV10": 35.9, "r²SCAN": 38.1, "PBEsol": 38.2, "LDA": 33.4}, "static_permittivity's_principal_values": {"r²SCAN+rVV10": [19.1, 47.6, 83.7], "r²SCAN": [19.2, 51.6, 87.8], "PBEsol": [20.6, 51.5, 84.9], "LDA": [20.7, 43.1, 66.1]}, "mean_optical_permittivity": {"r²SCAN+rVV10": 5.01, "r²SCAN": 4.97, "PBEsol": 5.47, "LDA": 5.48}, "gap_eV": {"r²SCAN+rVV10": 4.4, "r²SCAN": 4.42, "PBEsol": 3.96, "LDA": 3.97, "HSE06": 5.51}, "lattice_constants_A": {"r²SCAN+rVV10": [5.222, 5.085, 5.09], "r²SCAN": [5.243, 5.097, 5.099], "PBEsol": [5.202, 5.076, 5.08], "LDA": [5.143, 5.038, 5.048]}, "share_of_Hf_and_Zr_with_eight_bonds_of_those_that_vacancies_allow": {"r²SCAN+rVV10": 0.91, "r²SCAN": 0.84, "PBEsol": 0.88, "LDA": 0.95}, "what_explains_them_in_r²SCAN+rVV10": {"angles_deg": [90.6, 91.5, 91.2], "volume_per_cation_site_A3": 33.77, "density_g_per_cm3": 5.968, "by_element": {"Ga": {"coordination": 4.0, "bond_A": 1.898, "bader_charge_e": 1.98, "mean_born_charge_e": 3.3, "shift_against_O_pm_per_MV_per_cm": 1.12}, "Zr": {"coordination": 6.4, "bond_A": 2.144, "bader_charge_e": 2.69, "mean_born_charge_e": 5.37, "shift_against_O_pm_per_MV_per_cm": 2.81}, "O": {"coordination": 3.1, "bond_A": 2.126, "bader_charge_e": -1.34, "mean_born_charge_e": -2.66}}, "mean_stress_in_the_plane_GPa": 2.6, "anions'_mean_tetragonal_shift_along_a_b_c_A": [0.29, 0.0, 0.05], "vacancies'_and_guest_anions'_sites": [{"what": "anion vacancy", "bonded_sites": ["Ga", "Zr", "Zr", "Zr"], "nearest_dopant_A": 2.4}], "effective_polar_frequency_per_cm": 200, "ions'_part_of_the_permittivity_33": {"linear": 62.6, "between fields of ±1 MV/cm": 64.5}}}, "monoclinic (P2₁/c)": {"orientation": "It has its long axis (when stress-free) at about 55° to the film's normal, its twofold axis at about 55° to the film's normal and the normal within its obtuse angle.", "mean_static_permittivity": {"r²SCAN+rVV10": 22.1, "r²SCAN": 23.4, "PBEsol": 22.9, "LDA": 21.2}, "static_permittivity_normal_to_the_film": {"r²SCAN+rVV10": 23.1, "r²SCAN": 24.5, "PBEsol": 23.9, "LDA": 22.0}, "static_permittivity's_principal_values": {"r²SCAN+rVV10": [20.8, 21.5, 24.0], "r²SCAN": [21.8, 22.3, 26.1], "PBEsol": [21.7, 22.6, 24.5], "LDA": [19.8, 21.0, 22.7]}, "mean_optical_permittivity": {"r²SCAN+rVV10": 5.0, "r²SCAN": 4.97, "PBEsol": 5.45, "LDA": 5.44}, "gap_eV": {"r²SCAN+rVV10": 4.0, "r²SCAN": 4.1, "PBEsol": 3.56, "LDA": 3.52, "HSE06": 5.14}, "lattice_constants_A": {"r²SCAN+rVV10": [5.11, 5.282, 4.951], "r²SCAN": [5.133, 5.291, 4.961], "PBEsol": [5.1, 5.276, 4.935], "LDA": [5.048, 5.24, 4.9]}, "what_explains_them_in_r²SCAN+rVV10": {"angles_deg": [89.9, 94.4, 90.3], "volume_per_cation_site_A3": 33.31, "density_g_per_cm3": 6.051, "by_element": {"Ga": {"coordination": 5.1, "bond_A": 1.985, "bader_charge_e": 1.99, "mean_born_charge_e": 3.51, "shift_against_O_pm_per_MV_per_cm": 0.66}, "Zr": {"coordination": 6.6, "bond_A": 2.131, "bader_charge_e": 2.68, "mean_born_charge_e": 5.29, "shift_against_O_pm_per_MV_per_cm": 0.61}, "O": {"coordination": 3.3, "bond_A": 2.118, "bader_charge_e": -1.34, "mean_born_charge_e": -2.63}}, "mean_stress_in_the_plane_GPa": -4.5, "vacancies'_and_guest_anions'_sites": [{"what": "anion vacancy", "bonded_sites": ["Ga", "Zr", "Zr"], "nearest_dopant_A": 2.1}], "effective_polar_frequency_per_cm": 328, "ions'_part_of_the_permittivity_33": {"linear": 17.1, "between fields of ±1 MV/cm": 17.1}}}}, "changes": {"from": "ZrO2 with Ga on 6.25% of the cation sites and compensating vacancies on 1.56% of the O sites, as a (111) film at 0% biaxial strain", "the polar phase's static permittivity normal to the film": {"r²SCAN+rVV10": -0.1, "r²SCAN": -0.1, "PBEsol": -0.6, "LDA": 0.3, "methods_agree_on_the_sign": "too close to tell"}, "the polar phase's e33, in C/m²": {"r²SCAN+rVV10": 0.2, "r²SCAN": 0.1, "PBEsol": 0.13, "LDA": 0.24, "methods_agree_on_the_sign": "yes"}, "the polar phase's d33 with its plane clamped, in pm/V": {"r²SCAN+rVV10": 2.76, "r²SCAN": 3.3, "PBEsol": 2.47, "LDA": 2.33, "methods_agree_on_the_sign": "yes"}, "the tetragonal phase's static permittivity normal to the film, with its fourfold axis at about 55° to the film's normal": {"r²SCAN+rVV10": -4.9, "r²SCAN": -6.5, "PBEsol": -5.3, "LDA": -2.7, "methods_agree_on_the_sign": "yes"}}, "r²SCAN+rVV10_structure_of_the_polar_phase": {"cell_A": [[10.577, -0.075, -0.086], [-0.051, 10.127, -0.086], [-0.051, -0.075, 10.172]], "fractional_positions": {"Ga": "0.9974 0.9941 0.9907; 0.7751 0.5084 0.7345", "Zr": "0.9871 0.9916 0.4991; 0.0127 0.7609 0.7532; 0.0152 0.7626 0.2408; 0.9777 0.4912 0.9944; 0.9891 0.4937 0.4978; 0.0040 0.2531 0.7484; 0.0159 0.2540 0.2489; 0.7658 0.9923 0.7545; 0.7592 0.9867 0.2601; 0.7379 0.7518 0.9896; 0.7355 0.7568 0.5029; 0.7674 0.4928 0.2536; 0.7253 0.2756 0.9837; 0.7394 0.2651 0.5100; 0.4903 0.9900 0.0032; 0.4856 0.9912 0.5039; 0.5139 0.7521 0.7500; 0.5166 0.7526 0.2485; 0.4768 0.4901 0.0051; 0.4872 0.4910 0.5047; 0.5082 0.2551 0.7473; 0.5211 0.2567 0.2543; 0.2650 0.9917 0.7557; 0.2684 0.9925 0.2515; 0.2380 0.7559 0.0020; 0.2343 0.7579 0.5012; 0.2596 0.4941 0.7508; 0.2643 0.4888 0.2546; 0.2294 0.2520 0.0009; 0.2366 0.2578 0.5037", "O": "0.8624 0.8555 0.8683; 0.8868 0.8618 0.6218; 0.8616 0.8543 0.3706; 0.8962 0.9005 0.1172; 0.9293 0.5984 0.8240; 0.8198 0.5940 0.5706; 0.9353 0.5940 0.3211; 0.8202 0.5980 0.0816; 0.8430 0.3773 0.8612; 0.8927 0.3617 0.6192; 0.8656 0.3578 0.3713; 0.8804 0.3436 0.1143; 0.9150 0.1080 0.8642; 0.8288 0.1037 0.5936; 0.9266 0.0943 0.3263; 0.6132 0.8875 0.8749; 0.6367 0.8962 0.6249; 0.6148 0.8924 0.3748; 0.6466 0.8846 0.1239; 0.6803 0.6474 0.8181; 0.5670 0.6627 0.5700; 0.6819 0.6553 0.3252; 0.5674 0.6564 0.0707; 0.5902 0.3763 0.8872; 0.6425 0.4004 0.6386; 0.6169 0.3915 0.3817; 0.6329 0.3961 0.1284; 0.6729 0.1521 0.8259; 0.5724 0.1617 0.5741; 0.6857 0.1557 0.3340; 0.6018 0.1416 0.0881; 0.3637 0.8574 0.8770; 0.3860 0.8587 0.6274; 0.3641 0.8577 0.3764; 0.3961 0.8593 0.1259; 0.4275 0.5926 0.8274; 0.3191 0.5936 0.5744; 0.4333 0.5894 0.3246; 0.3145 0.5906 0.0796; 0.3471 0.3602 0.8763; 0.3860 0.3613 0.6271; 0.3665 0.3556 0.3782; 0.3859 0.3514 0.1278; 0.4288 0.0954 0.8343; 0.3246 0.0968 0.5822; 0.4359 0.0932 0.3278; 0.3267 0.0939 0.0770; 0.1111 0.8978 0.8839; 0.1366 0.8947 0.6276; 0.1122 0.8922 0.3765; 0.1521 0.8785 0.1335; 0.1791 0.6604 0.8238; 0.0697 0.6591 0.5763; 0.1800 0.6560 0.3240; 0.0641 0.6579 0.0682; 0.0995 0.3871 0.8735; 0.1363 0.3914 0.6244; 0.1167 0.3905 0.3749; 0.1330 0.3878 0.1241; 0.1733 0.1543 0.8239; 0.0714 0.1548 0.5774; 0.1813 0.1548 0.3286; 0.0682 0.1414 0.0814"}}, "run_times": ["one phase's search with PET-MAD, and its r²SCAN+rVV10 relaxations in our DFT code, 3 runs (95 atoms): 657 to 851 s each on 4 vCPUs (AMD EPYC).", "one phase's search with PET-MAD, and its r²SCAN+rVV10 relaxations in our DFT code, 3 runs (95 atoms): 830 to 1,547 s each on 8 vCPUs (AMD EPYC).", "one phase's r²SCAN+rVV10 relaxations in our DFT code as a clamped film, with starts and steps from PET-MAD, 3 runs (95 atoms): 187 to 1,443 s each on 8 vCPUs (AMD EPYC, Intel Xeon).", "r²SCAN+rVV10 relaxations and responses to fields and strains, for 3 phases, in our DFT code (95 atoms): 4,814 s on 16 vCPUs (Intel Xeon).", "the phases relaxed again in r²SCAN, in our DFT code, with steps from PET-MAD (95 atoms): 257 s on 8 vCPUs (AMD EPYC).", "r²SCAN relaxations and responses to fields and strains, for 3 phases, in our DFT code (95 atoms): 2,215 s on 16 vCPUs (Intel Xeon).", "the phases relaxed again in PBEsol, in our DFT code, with steps from PET-MAD (95 atoms): 474 s on 8 vCPUs (Intel Xeon).", "PBEsol relaxations and responses to fields and strains, for 3 phases, in our DFT code (95 atoms): 764 s on 16 vCPUs (AMD EPYC).", "the phases relaxed again in LDA, in our DFT code, with steps from PET-MAD (95 atoms): 515 s on 8 vCPUs (Intel Xeon).", "LDA relaxations and responses to fields and strains, for 3 phases, in our DFT code (95 atoms): 1,031 s on 16 vCPUs (Intel Xeon).", "HSE06 single points in our DFT code, with a search for lower electronic states (95 atoms): 1,442 s on 16 vCPUs (Intel Xeon)."]}